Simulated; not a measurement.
{"step": "cyclo[CCCHCHCH]* → CHCHCHCC*", "covered_by": "Cl*, 6 in the cell, or 5.6 a nm²", "face": "RuAl(100)", "about": "Part of a network of reactions for the thermal atomic layer deposition of RuAl on itself. The slab was cut from the crystal at rev-vdW-DF2's lattice (a = 2.993 Å), and is 8.8 Å thick, with its lowest 57% of atoms held and Al outermost. In rev-vdW-DF2 it had the lowest surface energy of 8 endings of 5 low-index faces that aren't polar, each in its smallest cell, at chemical potentials midway between those of the film's equilibria with its two neighbouring solids. In rev-vdW-DF2's tests of this slab with Cl, CO and an adatom, a finer k-mesh than the energies' moved an energy of adsorption by up to 0.02 eV (0.9%), a wider cell (where the site was the same) by 0.02 eV (0.9%), and more held layers by 0.02 eV (1.2%), where the percentages are of those energies' mean size.", "method": "Plane-wave PAW DFT in our DFT code. rev-vdW-DF2 made the structures and vibrations, from starts that learned potentials proposed, and r²SCAN+rVV10, optB88-vdW and RPBE are single points on those structures. optB88-vdW is close kin to rev-vdW-DF2, so their agreement shows little. RPBE has no dispersion, so it binds large fragments too weakly, to the slab and to each other. A star marks what is adsorbed. Energies are electronic, with no zero-point energy unless they say so. PET-MAD ran with D3 dispersion. The slab is Al48Ru36, with its lowest 48 atoms held, in a cell of 1.07 nm² by 25 Å, with a dipole correction. Its k-mesh is 2×2 shifted for structures and 3×3 for energies, which are extrapolated from a Gaussian smearing of 0.2 eV. Each energy had a search for lower electronic states. rev-vdW-DF2's also tested for a magnet, and the other methods have spin only where it found one. In a bond or a structure the slab's atoms are marked (s) and the layer's (l), and z is from the slab's highest atom under the layer alone. Atoms count as bonded within 1.22 times the sum of their covalent radii plus 0.1 Å, and hollows of different stacking aren't told apart. Wavenumbers are with the slab held still, so by the reduced mass the stretch of a bond to one of its atoms is too low, by up to about half where that atom is much the lighter. The layer is held still too, so the stretch of a heavy atom's bond to one of its light atoms can be several times too low. The layer's copies are spectators, and whatever the equation names is added to them. Every structure has that same count, which stay whole on the slab but are arranged anew, and its energy is taken against the layer alone, as its own search arranged it, which needn't be the lowest way. What is added can squeeze the spectators into the rest of a small cell, which can cost more than on a wide face at this coverage. Only a metal atom that is added, bare or in a complex, may bond to spectators, and not if one of its ligands is their like. Any other bond to one counts as another species, and so as another step. Whether such a layer would form, or last at a process's temperature, isn't tested here. Each reactant and product is at its lowest found, in a cell of its own with the whole layer.", "the_layer_alone_in_rev-vdW-DF2": {"copies_by_their_bonds": {"Cl to 1 Al": 3, "Cl to 2 Al": 3}}, "search": "The learned potential PET-MAD began 18 scans and 40 guesses with the bonds half made, tried tops in 64 further arrangements of the spectators, and refined the lowest. DFT tried 3 of its lowest paths, and a lower one may exist. Moves between sites, of the spectators too, are taken to be faster than the step.", "known_errors": ["Against 15 barriers of small molecules on Ru, Rh, Ir and NiAl, derived from measurements (three are those of functionals that match molecular beams, one of them RPBE), the mean absolute error was 0.41 eV (46% of the mean size) in rev-vdW-DF2, 0.50 (55%) in r²SCAN+rVV10, 0.35 (39%) in optB88-vdW and 0.16 (18%) in RPBE. On average rev-vdW-DF2 put the 7 from the gas 0.56 eV (77%) too low, the 5 splittings on the surface 0.29 eV (31%) too low and the 3 recombinations 0.28 eV (22%) too high. In rev-vdW-DF2, 29 differences between them of over 0.2 eV (0.87 on average) were 58% off, and 86% had the right sign. So rev-vdW-DF2 missed our pass mark (0.2 eV and 25%, with differences under 50% off and 85% right in sign). RPBE met it. Trends between faces are barely tested. No measured case had a halogen, a precursor or a large ligand, or was on Mo or a silicide.", "That check is of clean faces. Among spectators only two values were checked, water's binding among O on Ru and CO's barrier to burning among O on Rh (with 0.44 of a layer, against the measured 0.5), and the mean absolute error was 0.18 eV (20% of the mean size) in rev-vdW-DF2, 0.33 (37%) in r²SCAN+rVV10, 0.18 (21%) in optB88-vdW and 0.27 (30%) in RPBE. These are too few for a pass.", "A lower arrangement may exist. A fragment that is no step's reactant has seldom had such a start.", "Of 161 random states and tops on covered faces, a search twice as long from another seed found one lower by over 0.1 eV for 29 (18%), by 1.12 eV at most, and only a higher one for 25. It found one for 1 of the 2 that had none.", "In 14 random cases with no spin in the narrower cells, VASP's r²SCAN+rVV10 gave the saddles' heights over their two ends within 0.008 eV of this program's on average (1.0% of their mean size), and 0.04 eV at worst."], "outcome": "The top is a saddle that was converged on DFT's forces, with a negative curvature along its mode. DFT relaxations from its two sides gave the structures before and after it. Those could stop at 0.05 eV/Å, so either may be a shelf and no true minimum.", "top_above_the_reactants_eV": {"covered": {"rev-vdW-DF2": 1.71, "r²SCAN+rVV10": 1.84, "optB88-vdW": 1.66, "RPBE": 1.59, "range": "0.25 eV, 15% of their mean size (0.18 eV without RPBE)"}, "clean": {"rev-vdW-DF2": 1.8, "r²SCAN+rVV10": 1.89, "optB88-vdW": 1.77, "RPBE": 1.8}}, "top_above_the_products_eV": {"covered": {"rev-vdW-DF2": 0.88, "r²SCAN+rVV10": 1.12, "optB88-vdW": 0.76, "RPBE": 0.61, "range": "0.51 eV, 61% of their mean size (0.36 eV without RPBE)"}, "clean": {"rev-vdW-DF2": 0.46, "r²SCAN+rVV10": 0.35, "optB88-vdW": 0.51, "RPBE": 0.45}}, "reaction_energy_eV": {"covered": {"rev-vdW-DF2": 0.83, "r²SCAN+rVV10": 0.72, "optB88-vdW": 0.9, "RPBE": 0.98, "range": "0.26 eV, 30% of their mean size (0.18 eV without RPBE)", "signs": "agree"}, "clean": {"rev-vdW-DF2": 1.35, "r²SCAN+rVV10": 1.55, "optB88-vdW": 1.26, "RPBE": 1.35}}, "rise_of_the_top_from_the_clean_face_eV": {"rev-vdW-DF2": 0.38, "r²SCAN+rVV10": 0.35, "optB88-vdW": 0.34, "RPBE": 0.78, "range": "0.44 eV, 95% of their mean size (0.04 eV without RPBE)", "signs": "agree"}, "rates": {"about": "By transition-state theory, at kT/h over the highest in free energy of the top and the two sides, with no tunnelling, diffusion or count of equivalent paths. Where two fragments meet, a constant is per site, and is to be multiplied by both coverages. The adsorbate's atoms vibrate harmonically on a rigid slab, with imaginary modes and those under 50 cm⁻¹ raised to that, which understates the entropy of what is loosely bound. They leave out the layer's own vibrations and the entropy of its arrangements.", "°C": [200, 300, 400], "forward": {"rev-vdW-DF2_zero_point_change_to_the_top_eV": -0.09, "rev-vdW-DF2_prefactor_over_the_top_at_300_°C_per_s": "1.8e+13", "log10_rate_constant_per_s": {"rev-vdW-DF2": [-4.1, -1.0, 1.2], "r²SCAN+rVV10": [-5.5, -2.1, 0.2], "optB88-vdW": [-3.5, -0.5, 1.6], "RPBE": [-2.8, 0.1, 2.1], "range": [2.7, 2.2, 1.9], "range_without_RPBE": [2.0, 1.6, 1.4]}}, "backward": {"rev-vdW-DF2_zero_point_change_to_the_top_eV": -0.02, "rev-vdW-DF2_prefactor_over_the_top_at_300_°C_per_s": "2.4e+13", "log10_rate_constant_per_s": {"rev-vdW-DF2": [4.2, 5.9, 7.0], "r²SCAN+rVV10": [1.6, 3.7, 5.2], "optB88-vdW": [5.5, 6.9, 7.9], "RPBE": [7.1, 8.2, 9.0], "range": [5.5, 4.5, 3.8], "range_without_RPBE": [3.9, 3.2, 2.7]}}}, "in_rev-vdW-DF2": {"apart": {"cyclo[CCCHCHCH]*": "C to 2 Al (×2); C to 1 Al (×2)", "CHCHCHCC*": "C to 2 Al and 2 Ru (×2); C to 1 Al; C to 2 Al"}, "along_the_path": {"before": {"eV_against_the_top_on_the_structures_mesh": -1.71, "parting_C1–C7_Å": 1.47, "bonded": "C to 2 Al (×2); C to 1 Al (×2)"}, "top": {"eV_against_the_top_on_the_structures_mesh": 0.0, "parting_C1–C7_Å": 2.43, "bonded": "C to 3 Al and 1 Ru; C to 2 Al; C to 1 Al (×2)"}, "after": {"eV_against_the_top_on_the_structures_mesh": -0.06, "parting_C1–C7_Å": 2.84, "bonded": "C to 3 Al and 1 Ru; C to 2 Al; C to 1 Al (×2)"}}, "at_the_top": {"bonds_to_the_slab_Å": {"C1–Al(s)": [1.96, 2.26, 2.39], "C1–Ru(s)": [2.14], "C2–Al(s)": [2.05, 2.31], "C3–Al(s)": [2.48], "C7–Al(s)": [2.01]}, "own_bonds_Å": {"C1–C2": 1.38, "C2–C3": 1.39, "C3–H4": 1.09, "C3–C5": 1.45, "C5–H6": 1.09, "C5–C7": 1.36, "C7–H8": 1.1}, "bader_charge_e": -2.28, "bader_charges_e": {"C1": -1.02, "C2": -0.69, "C3": -0.17, "H4": 0.09, "C5": -0.01, "H6": 0.07, "C7": -0.63, "H8": 0.07}, "work_function_eV": {"the_layer_alone": 5.76, "with_it": 5.65}, "wavenumbers_cm-1": "228i 115 160 240 280 335 391 470 532 614 657 751 839 898 976 1073 1097 1244 1312 1405 1499 2979 3048 3108", "to_the_nearest_spectators_Å": ["H4–Cl(l) 2.78", "H8–Cl(l) 3.04", "C5–Cl(l) 3.35"], "structure_Å": "C1 0.00 0.00 0.61; C2 -0.57 -1.04 1.31; C3 0.12 -1.82 2.22; H4 -0.35 -2.65 2.76; C5 1.41 -1.28 2.62; H6 1.86 -1.69 3.53; C7 2.02 -0.29 1.92; H8 2.86 0.24 2.41; Ru(s) 0.08 -0.42 -1.49; Al(s) -0.50 1.79 -0.03; Al(s) 2.16 -0.04 -0.07; Al(s) -2.05 -0.98 -0.11; Al(s) 0.40 -2.58 -0.12; Cl(l) -0.89 -5.29 2.09; Cl(l) 5.85 0.62 2.10; Cl(l) 3.28 -4.01 2.10"}}, "notes_on_the_results": {"doubts": ["CHCHCHCC*, with the layer, moves an atom of the slab by about 1.41 Å, so it doesn't simply lie on the face as that was cut."]}, "run_times": ["a search for a fragment's layers with the learned potential PET-MAD (104 atoms): 2,814 s on 16 vCPUs (AMD EPYC).", "anneals by molecular dynamics, and relaxations with a learned potential, and not DFT (90 atoms): 114 s on one shared H100.", "relaxations with a learned potential, and not DFT (90 atoms): 2 s on one shared H100.", "rev-vdW-DF2 relaxation of a slab in our DFT code, 5 runs (90 atoms): 58 to 95 s each on 16 vCPUs (AMD EPYC, Intel Xeon).", "rev-vdW-DF2 single point on a slab in our DFT code, with a search for lower electronic states, 3 runs (90 to 98 atoms): 25 to 278 s each on 16 vCPUs (AMD EPYC).", "a search for a fragment's poses with the learned potential PET-MAD (92 atoms): 515 s on 16 vCPUs (AMD EPYC).", "a search for a step's saddles with the learned potential PET-MAD, 2 runs (92 to 98 atoms): 666 to 1,241 s each on 16 vCPUs (AMD EPYC).", "a search for a fragment's poses among spectators with the learned potential PET-MAD (98 atoms): 347 s on 16 vCPUs (Intel Xeon).", "rev-vdW-DF2 search for a saddle and its ends in our DFT code, with the learned potential PET-MAD choosing the steps (98 atoms): 705 s on 16 vCPUs (AMD EPYC).", "r²SCAN+rVV10 single point on a slab in our DFT code, with a search for lower electronic states, 2 runs (90 to 98 atoms): 163 to 230 s each on 16 vCPUs (AMD EPYC, Intel Xeon).", "optB88-vdW single point on a slab in our DFT code, with a search for lower electronic states, 2 runs (90 to 98 atoms): 50 to 56 s each on 16 vCPUs (AMD EPYC).", "RPBE single point on a slab in our DFT code, with a search for lower electronic states, 2 runs (90 to 98 atoms): 41 to 45 s each on 16 vCPUs (AMD EPYC, Intel Xeon).", "rev-vdW-DF2 force constants of an adsorbate by finite differences in our DFT code, 2 runs (98 atoms): 459 to 980 s each on 16 vCPUs (AMD EPYC, Intel Xeon)."]}